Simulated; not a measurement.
{"formula": "MgCrV3S8", "space_group": "R3m", "property": "magnetic moments under pressure", "method": {"name": "r²SCAN, from cells of slightly less and more volume with the shape and atoms relaxed, at 0 K", "program": "dft", "known_error": "In our tests of r²SCAN on three strongly magnetic metals, the net moment's fall with pressure was within 12% of the measured one in two of them, but three times too small in YFe₂, and in 29 crystals whose d ln m/d ln V was 1 or more, another meta-GGA found no magnetic order in half, and typically differed by a factor of two in the rest."}, "notes": ["The remaining notes are on the crystal's structure and ground state.", "Without a U, r²SCAN can turn an insulating sulfide or selenide with moments into a metal, as r²SCAN did GaV₄S₈ in our tests, though most such metals had no gap in HSE06 either.", "r²SCAN can give a metal moments that are too large, or that the real one lacks, and can choose the wrong order."], "caution": "Some of these results are doubtful; see the notes after them.", "values": {"log_moment_slope_with_log_volume": 0.41, "hydrostatic_bulk_modulus_GPa": 68.8}, "structure": {"cell": {"a": 6.945, "c": 17.455}, "sites": [["Mg", "3a", 0, 0, 0], ["Cr", "3a", 0, 0, 0.3707], ["V", "9b", 0.1861, 0.8139, 0.1995], ["S", "3a", 0, 0, 0.1355], ["S", "3a", 0, 0, 0.6194], ["S", "9b", 0.1621, 0.8379, 0.454], ["S", "9b", 0.1826, 0.8174, 0.9466]], "relaxed_in": "r²SCAN", "starting_structure": "a calculated one from the Materials Project"}, "ground_state": {"method": "r²SCAN", "program": "dft", "energy_above_hull_meV_per_atom": 39, "magnetic_order": "ferromagnetic", "kind_of_order_is_decided_in_this_method": false}, "notes_on_the_results": {"notes": ["With 2% less and more volume (steps of 0.02 in ln V), and the shape and atoms relaxed, in the same magnetic order, the pressure changes by +1.44 and −1.32 GPa, which is a bulk modulus of 68.8 GPa. Each 1% of volume changes a by 0.33% and c by 0.35%.", "The integral of the spin density's size, which is 0.71 μB per atom, changes by −0.80% when squeezed and by +0.83% when stretched, so d ln m/d ln V is 0.41. The net moment doesn't change.", "Its elastic constants didn't settle whether the structure is mechanically stable, and these results are for it with its symmetry kept.", "The remaining notes are on the crystal's structure and ground state.", "The magnetic order is undecided, since the lowest states are too close to rank with confidence."]}, "run_times": {"this_property": ["r²SCAN relaxation in a fixed cell, 5 runs (13 atoms, 7×7×7 k-mesh, spin-polarised): from 23 s (1 step) to 52 s (5 steps) on 16 vCPUs (AMD EPYC), summing to 3.0 min."]}}